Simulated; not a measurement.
{"formula": "Pt3Cu5", "space_group": "C2/m", "property": "relaxed structure and formation energy", "method": {"name": "r²SCAN", "program": "our DFT code", "known_error": "On alloys and other crystals with few anions or none in our tests, it missed measured formation enthalpies by 0.05 eV per atom and volumes by 1.5% on average. Its competing phases and elements may have used any of our builds. Put on one zero, their energies agreed within 0.13 meV per atom in nine of ten, but about one magnetic run in fifty ended in another state."}, "notes": ["A learned potential took the relaxation's first steps, and DFT finished it. No distortion of lower symmetry was looked for, except any that an order of spins or orbitals brings, so the crystal may be unstable against one.", "The values with spin–orbit coupling rest on a further run, with no atom moved. All the others leave it out. In our tests on six compounds, our DFT code and VASP differed by 0.01 eV per atom on average in the coupling's effect on the formation energy.", "The hull is built from a list of measured and predicted phases of these elements, in the same method. Most of those were relaxed by a learned potential and then loosely by DFT, which in a few left the potential's cell as it was.", "In our tests the cohesive energies of 22 transition metals missed by 0.4 eV per atom on average, and a compound carries its elements' errors in proportion.", "The states at the Fermi level are averaged over about 0.1 eV.", "A label such as Pt1 counts that element's sites, in the structure's order.", "The formation energy is relative to fcc Pt and fcc Cu."], "structure": {"cell": {"a": 8.952, "b": 5.417, "c": 4.472, "beta": 105.88}, "sites": [["Pt", "2a", 0, 0, 0], ["Pt", "4i", 0.2539, 0, 0.5072], ["Cu", "2b", 0, 0.5, 0], ["Cu", "4e", 0.25, 0.25, 0], ["Cu", "4h", 0, 0.2536, 0.5]], "relaxed_in": "r²SCAN", "before_relaxation": {"source": "a calculated one from the Alexandria database", "space_group": "C2/m", "cell": {"a": 9.055, "b": 5.487, "c": 4.501, "beta": 105.3}, "sites": [["Pt", "2a", 0, 0, 0], ["Pt", "4i", 0.2529, 0, 0.5062], ["Cu", "2b", 0, 0.5, 0], ["Cu", "4e", 0.25, 0.25, 0], ["Cu", "4h", 0, 0.2543, 0.5]]}}, "values": {"formation_energy_eV_per_atom": -0.153, "energy_above_hull_meV_per_atom": 18, "cohesive_energy_eV_per_atom": 4.72, "band_gap_eV": 0.0, "states_at_fermi_level_per_eV_per_atom": 0.49, "unenhanced_sommerfeld_coefficient_mJ_per_K2_per_mol_of_atoms": 1.16, "density_g_per_cm3": 14.38, "volume_Å3_per_atom": 13.04, "magnetic_order": "none", "formation_energy_with_spin_orbit_eV_per_atom": -0.142, "band_gap_with_spin_orbit_eV": 0.0, "states_at_fermi_level_with_spin_orbit_per_eV_per_atom": 0.53, "dimensions_of_bonding": 3, "is_polar": false, "nearest_neighbours_Å": {"Pt–Cu": 2.58, "Cu–Cu": 2.6}, "neighbours": {"Pt1": "10 Cu (8 at 2.62 and 2 at 2.71 Å) and 2 Pt at 2.74 Å [cuboctahedron]", "Pt2": "9 Cu at 2.58 to 2.66 Å and 3 Pt (2 at 2.71 and 1 at 2.74 Å) [cuboctahedron]", "Cu1": "8 Cu (4 at 2.60 and 4 at 2.62 Å) and 4 Pt (2 at 2.66 and 2 at 2.71 Å) [cuboctahedron]", "Cu2": "6 Pt (2 at 2.60, 2 at 2.62 and 2 at 2.63 Å) and 6 Cu (2 at 2.62, 2 at 2.70 and 2 at 2.71 Å) [cuboctahedron]", "Cu3": "6 Pt (2 at 2.58, 2 at 2.62 and 2 at 2.65 Å) and 6 Cu at 2.60 to 2.75 Å [cuboctahedron]"}, "lowest_mixture_of_other_formulas": [{"formula": "PtCu3", "space_group": "Pm-3m", "share_of_atoms": 0.5, "formation_energy_eV_per_atom": -0.158, "structure_is_from": "the Materials Project"}, {"formula": "PtCu", "space_group": "R-3m", "share_of_atoms": 0.5, "formation_energy_eV_per_atom": -0.184, "structure_is_from": "the Materials Project"}], "energy_above_that_mixture_meV_per_atom": 18}, "notes_on_the_results": {"notes": ["Another structure of this formula, one from Alexandria in space group Cmmm, is level with the crystal, and has nearly the same volume.", "No lower state came from starting with parallel spins."]}, "run_times": {"relaxation_and_ground_state": ["The learned potential PET-MAD, first guess at the structure, which DFT may not use (8 atoms): 7 s on 4 vCPUs (AMD EPYC).", "Our DFT code, r²SCAN single point, 4 runs (8 atoms): from 13 s (105 k-points, spin-polarised) to 29 s (336 k-points, spin-polarised, light settings) on 4 vCPUs (Intel Xeon), summing to 79 s.", "Our DFT code, r²SCAN single point (8 atoms, 900 k-points): 13 s on 16 vCPUs (Intel Xeon).", "Our DFT code, r²SCAN relaxation (8 atoms, 432 k-points, 5 steps): 11 s on 16 vCPUs (Intel Xeon).", "Our DFT code, r²SCAN single point with band energies (8 atoms, 448 k-points, bands at 564 k-points): 10 s on 16 vCPUs (Intel Xeon).", "Our DFT code, r²SCAN single point with density of states (8 atoms, 189 k-points, 1,512-point k-mesh for the density of states): 12 s on 16 vCPUs (Intel Xeon).", "Our DFT code, r²SCAN+SOC single point with density of states (8 atoms, 189 k-points, 1,512-point k-mesh for the density of states): 42 s on 16 vCPUs (Intel Xeon).", "Together these used 29 vCPU-minutes."]}}